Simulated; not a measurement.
{"material": "amorphous Si₇₂Ti₁₆Al₁₂ oxide", "nominal_atomic_percent": {"Al": 4.08, "O": 65.99, "Si": 24.49, "Ti": 5.44}, "how_its_cells_were_made": "The learned potential PET-MAD-S 1.6 cooled 6 melts of about 100 atoms (starting temperature 3900 to 4500 K) at 86 to 98 K/ps, with its pressure corrected to DFT's, to 45% of their starting temperature, and then to 300 K in a few ps. VASP, in r²SCAN+rVV10 without spin, then relaxed each glass's atoms and volume at 0 K. Springs kept the hot anions from pairing. So fast a quench leaves more disorder than a real glass has, and the composition may really crystallise or unmix.", "cell": "Number 3 of 6. One cell's values scatter about the glass's.", "atoms_in_the_cell": {"Al": 4, "O": 66, "Si": 25, "Ti": 5}, "structure": {"method": "A learned potential's quench, last relaxed in r²SCAN+rVV10 by our DFT code.", "cubic_cell_side_angstrom": 11.221, "positions_angstrom": {"Al": [[4.19, 6.54, 6.6], [7.32, 6.14, 6.24], [1.59, 10.31, 4.46], [6.75, 10.45, 4.33]], "O": [[9.82, 2.05, 10.61], [9.72, 7.81, 9.45], [1.25, 6.55, 10.55], [7.6, 7.89, 2.26], [9.15, 9.54, 7.7], [0.95, 9.81, 0.94], [4.88, 6.94, 9.71], [9.98, 8.43, 5.38], [5.51, 0.93, 10.26], [0.5, 7.1, 7.65], [2.16, 4.08, 10.47], [9.96, 5.22, 9.61], [0.66, 9.1, 3.67], [8.49, 7.05, 7.14], [1.16, 0.73, 4.27], [1.0, 4.91, 1.48], [10.0, 0.12, 1.42], [7.11, 8.3, 8.94], [3.37, 5.78, 0.82], [3.73, 2.25, 0.35], [4.05, 7.47, 5.11], [5.45, 0.33, 4.61], [7.2, 2.43, 8.62], [8.05, 0.3, 9.88], [1.14, 0.59, 7.45], [2.75, 7.87, 2.45], [3.76, 8.35, 0.37], [7.91, 2.01, 1.32], [10.95, 2.22, 5.89], [8.12, 4.01, 11.06], [2.25, 9.48, 5.89], [10.45, 10.89, 6.01], [3.68, 0.44, 7.81], [4.61, 9.61, 9.12], [6.88, 6.64, 4.59], [10.05, 7.33, 2.83], [7.63, 0.19, 3.0], [3.49, 5.02, 6.28], [3.54, 10.87, 0.63], [0.54, 3.14, 3.45], [4.27, 2.68, 5.26], [5.24, 6.9, 2.34], [9.66, 8.86, 0.74], [6.28, 0.06, 7.96], [9.85, 1.33, 3.71], [9.92, 1.16, 8.17], [9.43, 9.81, 3.39], [4.88, 9.65, 6.48], [2.62, 2.77, 7.36], [6.33, 2.51, 3.48], [10.05, 3.48, 1.55], [8.87, 6.39, 0.52], [5.85, 6.57, 7.31], [7.3, 5.84, 9.54], [5.85, 9.0, 3.83], [5.14, 3.51, 7.6], [7.89, 10.14, 5.53], [7.49, 4.49, 6.73], [5.56, 0.83, 1.62], [3.09, 10.15, 3.47], [2.06, 1.58, 9.67], [6.73, 2.11, 6.04], [1.91, 9.06, 9.08], [1.16, 2.34, 0.93], [10.54, 10.73, 10.22], [3.25, 7.47, 7.78]], "Si": [[9.32, 0.09, 2.86], [9.04, 7.6, 1.56], [6.75, 0.97, 9.21], [10.89, 0.96, 6.91], [9.3, 9.74, 6.11], [8.61, 8.15, 8.3], [3.85, 3.51, 6.61], [2.4, 1.36, 8.1], [10.41, 8.57, 3.82], [4.86, 10.56, 7.81], [2.26, 2.54, 10.96], [5.64, 1.91, 4.87], [6.41, 7.51, 3.31], [9.01, 2.87, 0.5], [6.26, 6.91, 8.91], [0.41, 3.46, 1.87], [8.57, 5.43, 10.46], [10.64, 10.13, 0.51], [0.06, 1.87, 4.33], [4.56, 0.87, 0.36], [3.86, 7.14, 1.54], [6.8, 1.51, 2.32], [1.92, 5.37, 0.22], [6.71, 3.2, 7.26], [9.61, 0.73, 9.7]], "Ti": [[4.06, 9.18, 4.92], [11.07, 6.64, 9.29], [1.74, 8.43, 7.45], [3.6, 8.29, 9.66], [2.63, 9.59, 1.65]]}}, "density": {"method": "The volume that VASP's r²SCAN+rVV10 gave after the learned potential's quench.", "known_error": "It was 4% from the measured density (root mean square) in 45 oxide glasses and dense films.", "g_per_cm3": 2.47}, "thermal_conductivity": {"method": "Calculated by the harmonic theory of Allen and Feldman, in r²SCAN+rVV10 without spin, by our plane-wave PAW DFT code. That relaxed the cell's atoms again at its volume, to 0.003 eV/Å, and found its force constants by perturbation theory, at 500 eV and Γ. They were interpolated to 4×4×4 wavevectors, with the long-ranged forces of the Born charges. A mode's diffusivity sums its couplings to the others by the heat flux, and we gave that sum's delta function a Gaussian's standard deviation of 1.5 meV, which is four spacings of the lower half of the modes. The modes have Bose–Einstein statistics, and the structure is frozen at every temperature. Anharmonicity, the long free paths of sound waves, any electrons' heat and a film's interfaces are left out.", "known_error": "It usually reads low, and it failed its check on films. For about 55 bulk oxide glasses at room temperature, it gave a median 0.8 of the measured value, and 0.65 to 1.1 for eight in ten. About a quarter of those were measured as diffusivities, which we multiplied by our own heat capacities. For 19 oxide and nitride films the median was 0.8 too, but that range was 0.5 to 1.6, and it predicted the changes between one laboratory's films no better than assuming none. In–Zn and In–Ga–Zn oxides read 0.45 to 0.75, and no oxide of Hf or Zr could be checked. Other temperatures are nearly unchecked, and the cold values can be much lower still, as Si₃N₄'s was at 100 K.", "at_300_k_w_per_m_k": 0.946, "along_x_y_and_z_at_300_k_w_per_m_k": [1.0, 0.809, 1.03], "by_temperature_w_per_m_k": {"100 K": 0.471, "150 K": 0.657, "200 K": 0.785, "250 K": 0.877, "300 K": 0.946, "400 K": 1.04, "500 K": 1.1, "600 K": 1.14}}, "dielectric_response": {"method": "Perturbation theory in r²SCAN+rVV10 by our DFT code, on a shifted 2×2×2 mesh, with the ions' part from the harmonic modes at Γ. One soft mode can dominate that part in a cell.", "known_error": "These weren't themselves checked against measurements. In 356 oxide cells both constants were a median 2% above those of a method in VASP, whose static constant erred by about 25% against measured oxides. That one was 1.6 to 1.8 times too high for five of nine films with much La or Zr, and only 0.4 to 0.6 of the four highest measured constants, those of Nb₂O₅, SrTa₂O₆, LaLuO₃ and a bismuth borate.", "electronic_dielectric_constant": 2.48, "static_dielectric_constant": 5.24, "mean_born_charges_e": {"Al": 2.72, "O": -1.71, "Si": 3.31, "Ti": 3.84}}, "run_times": ["r²SCAN+rVV10 relaxation, perturbation theory with a field and Allen–Feldman sums in our DFT code (100 atoms): 431 s on 16 vCPUs (AMD EPYC)."]}